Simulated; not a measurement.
{"formula": "Ca2NiRh4Sb3", "space_group": "P-4m2", "property": "orbital make-up of the electronic states", "method": {"name": "r²SCAN, with Löwdin's projections of the states", "program": "our DFT code", "known_error": "In our tests on 61 crystals, our DFT code and VASP agreed within 0.05 eV on a centre and 1 point on a share nine times in ten, but another choice of orbitals often changes a share by 10 to 60% of itself, and typically moves a centre by 0.1 eV, or by 0.3 for an early metal's d and 0.7 for a metal's p."}, "notes": ["Our DFT code projects the states on free atoms' orbitals, made orthogonal by Löwdin's method, and our own script averages over energy, so counts and shares are approximate.", "A shell's centre is the mean energy of the middle 80% of its filled states, over all its element's atoms, and its marks are the means around their 10% and 90% points. Its count includes its share of the bonds, so a formally empty shell has one too.", "Energies are from the Fermi level, and states are counted down to −12 eV, or −17 for Sb 5s and Sb 5p. A shell may have gaps between its marks, so its centre is a mean and needn't be a level. Weight in a distant band can pull a mark far out, and the centre too.", "Densities of states are of both spins, and are converged to about 5%, except beside narrow peaks and in dips. Those at the Fermi level are averaged over about 0.1 eV, so beside a steep edge they take in its tail.", "The rest of the states lies in shells that aren't named, such as most elements' outer s, or in no orbital, as between the atoms. Most metals' empty p shells aren't projected on, so their neighbours' counts and shares take in part of that weight.", "The empty d shell of Ca is projected on for the shares, and not for the counts.", "The d shell of Ca is wide enough to take in part of the neighbours' states, so its weight at the Fermi level can be too high.", "These states are calculated without spin–orbit coupling, which would split Sb 5p.", "The remaining notes are on the crystal's structure and ground state.", "r²SCAN can give a metal moments that are too large, or that the real one lacks, and can choose the wrong order."], "values": {"filled_shells": {"Ni 3d": {"electrons_per_atom": 8.8, "centre_eV": -1.76, "lower_mark_eV": -3.3, "upper_mark_eV": -0.5}, "Rh 4d": {"electrons_per_atom": 8.6, "centre_eV": -2.71, "lower_mark_eV": -4.7, "upper_mark_eV": -1.1}, "Sb 5s": {"electrons_per_atom": 1.6, "centre_eV": -10.39, "lower_mark_eV": -11.0, "upper_mark_eV": -6.0}, "Sb 5p": {"electrons_per_atom": 3.6, "centre_eV": -4.01, "lower_mark_eV": -5.5, "upper_mark_eV": -1.0}}, "states_at_the_fermi_level_per_eV_per_atom": 0.6, "mean_states_per_eV_per_atom_in_ranges_from_the_fermi_level": {"−1.5 to 0 eV": 0.84, "−0.3 to 0 eV": 0.52, "0 to 0.3 eV": 0.68, "0 to 1.5 eV": 0.54}, "shares_at_the_fermi_level_percent": {"Rh 4d": 37, "Sb 5p": 23, "Ni 3d": 19, "Ca 3d": 11, "Sb 5s": 2, "the rest": 8}, "states_at_the_fermi_level_per_eV_per_atom_of_its_element": {"Ca 3d": 0.35, "Ni 3d": 1.12, "Rh 4d": 0.56, "Sb 5s": 0.034, "Sb 5p": 0.46}}, "structure": {"cell": {"a": 4.285, "c": 10.811}, "sites": [["Ca", "2g", 0, 0.5, 0.2378], ["Ni", "1a", 0, 0, 0], ["Rh", "1c", 0.5, 0.5, 0.5], ["Rh", "1d", 0, 0, 0.5], ["Rh", "2g", 0, 0.5, 0.8733], ["Sb", "1b", 0.5, 0.5, 0], ["Sb", "2g", 0, 0.5, 0.6376]], "relaxed_in": "r²SCAN", "starting_structure": "a calculated one from the Alexandria database"}, "ground_state": {"method": "r²SCAN", "program": "our DFT code", "energy_above_hull_meV_per_atom": 62, "magnetic_order": "ferromagnetic"}, "notes_on_the_results": {"notes": ["Within 1.5 eV of the Fermi level the density of states, per eV and atom and averaged over about 0.1 eV, is highest (1.10) at −1.35 eV. Within 1.5 eV of the Fermi level it is lowest (0.34) at the upper end of that range."]}, "run_times": {"this_property": ["Our DFT code, r²SCAN single point with density of states, 2 runs (10 atoms, 256 k-points, 1,350-point k-mesh for the density of states, spin-polarised): 79 to 91 s each on 16 vCPUs (AMD EPYC).", "Of these, the runs added for the analysis of the shells (methods run: r²SCAN) used 21 vCPU-minutes.", "Of these, the runs added for the analysis of the Fermi level (methods run: r²SCAN) used 24 vCPU-minutes.", "A calculation may also rest on runs that weren't added for it."]}}